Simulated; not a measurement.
{"formula": "Sc6ZnAs2", "space_group": "P-62m", "property": "optical response and colour of a metal", "method": {"name": "r²SCAN", "program": "dft", "known_error": "In our tests on 21 metals, its reflectance near 633 nm missed the measured one by 4 percentage points in the median, but by 19 to 28 in copper, TiN and AuAl₂, and in an earlier test by 38 in VN."}, "notes": ["The spectrum is that of independent particles, without local fields or spin–orbit coupling. The free electrons' damping isn't calculated, but taken as 0.1 eV. The transitions between bands are smeared by 0.1 eV, and their lifetimes, which would smooth peaks and dips, are left out.", "A reflectance is a flat surface's at normal incidence, and the colour is that of its mirror reflection in daylight. They and ε are means over polarisations. The film is free-standing and has that mean ε, and the sunlight is AM1.5G. The sphere is far smaller than the wavelength, and a value for a range is a mean over photon energy. The dip is the lowest clear local minimum from 390 to 750 nm, and its place is only rough.", "These are the figures of the magnetic order that is given, and can change much with that order. The plasma energy and colour can be far off if the moments are false.", "The lowest plasmon is taken as the first energy at which ε₁ rises through zero with an ε₂ under 2, or under 5 if that zero is sharp. The strongest peak of energy loss can lie far higher. Over 8 eV ε₁ often grazes zero, so the plasmon can be many eV wide, and another zero could have counted. Its energy hasn't been tested against measurement.", "The remaining notes are on the crystal's structure and ground state.", "r²SCAN can give a metal moments that are too large, or that the real one lacks, and can choose the wrong order."], "values": {"unscreened_plasma_energy_of_free_electrons_eV": 1.86, "least_unscreened_plasma_energy_over_polarisations_eV": 1.52, "polarisation_of_plasmon_and_onset": "along c", "lowest_plasmon_eV": 15.41, "interband_onset_eV": null, "reflectance_percent": {"450 nm": 34, "550 nm": 43, "633 nm": 51, "650 nm": 52}, "permittivity_at_633_nm": {"ε1": -1.1, "ε2": 16}, "dip_in_reflectance": {"wavelength_nm": 460, "reflectance_percent": 33}, "interband_ε2": {"0.5 eV": 25, "0.75 eV": 19, "1 eV": 20, "1.25 eV": 21, "1.5 eV": 22, "2 eV": 15, "3 eV": 9.3, "5 eV": 8.1}, "plasmonic_quality_−ε1/ε2_at_633_nm": 0.07, "colour_CIELAB": {"L*": 72, "a*": 3, "b*": 12, "C*": 12}, "sunlight_absorbed_by_an_opaque_piece_percent": 53, "daylight_through_a_10_nm_film_percent": 37, "width_of_hyperbolic_range_eV": 0.0, "absorption_of_a_small_sphere_in_water_um2_per_um3": {"400 to 700 nm": 19, "700 to 1350 nm": 5.0}, "mean_interband_ε2_from_800_to_2500_nm": 21}, "structure": {"cell": {"a": 7.332, "c": 3.978}, "sites": [["Sc", "3f", 0.4136, 0, 0], ["Sc", "3g", 0.7488, 0, 0.5], ["Zn", "1a", 0, 0, 0], ["As", "2d", "1/3", "2/3", 0.5]], "relaxed_in": "r²SCAN", "starting_structure": "a calculated one from the Alexandria database"}, "ground_state": {"method": "r²SCAN", "program": "dft", "energy_above_hull_meV_per_atom": 30, "magnetic_order": "ferromagnetic"}, "notes_on_the_results": {"notes": ["The free electrons' plasma energy is 1.86 eV (1.5 across c and 2.4 along c). The plasmon is given for light polarised along c, where the crystal conducts best. That polarisation's ε₁ first rises through zero at 0.59 eV, but with an ε₂ of 29 that is too damped to count as a plasmon. The lowest zero that is sharp, or has little loss, is the plasmon at 15.41 eV.", "Up to 8 eV, the mean ε₂ of the transitions between bands has local peaks of 23 at 1.6 eV and 12 at 4.1 eV. For light polarised along c, the ε₂ of the transitions between bands is already over 1 at 0.3 eV, the lowest energy that is looked at, so no onset is given. A clear window, in which it stays under 1 just above the plasmon, is looked for only where the plasmon lies under 5 eV.", "At 633 nm, depending on the polarisation, it reflects 53% across c and 46% along c, a contrast of 7 points.", "The absorption of a small sphere of it in water has no strong, clear peak between 0.5 and 5 eV, but rises to 61 μm² per μm³ by 5 eV. The sphere's plasmon needs ε₁ near −3.5 and a small ε₂.", "From 5.46 eV to 5.96 eV, ε₁ is negative for one polarisation and positive for another, and that is the widest of several such stretches. But to count as hyperbolic it has to be larger in size than ε₂ in both, and no such range is 0.05 eV wide. Within that stretch it comes nearest at 5.79 eV, where ε is 0.76 + 6.7i across c and −0.79 + 7.0i along c."]}, "run_times": {"this_property": ["r²SCAN single point with independent-particle optics (9 atoms, 637 k-points, 142 bands, k·p interpolation between the k-points, spin-polarised): 3.7 min on 4 vCPUs (AMD EPYC)."]}}